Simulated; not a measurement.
{"property": "charge levels of a point defect", "host": "bulk 2H-WS₂", "formula": "WS2", "space_group": "P6_3/mmc", "defect": "Nb on a site of W", "symbol": "Nb_W", "method": "The defects' values and the gaps are calculated by DFT, and not measured. The main ones are the hybrid HSE06's, with r²SCAN's beside them where those were obtained. The program is the DFT code, a plane-wave PAW code, at 420 eV, with one mean-value k-point in each supercell. In every functional the cell is held at the measured lattice, and the host's sites and the distances between them are r²SCAN's. At each charge r²SCAN relaxed many starts in the small cell (sites, bonds made or broken, spins and random moves), and the best of those in the main cell. HSE06 then relaxed the best few at the charges that might be stable, with further starts where a carrier might settle on one atom. Charged cells have Kumagai and Oba's correction (Phys. Rev. B 89, 195205), by our own code, with the static permittivity. Band edges are the perfect crystal's in the same functional, a hybrid's from a coarse mesh plus r²SCAN's change to a fine one, and they aren't shifted to the measured gap. As a check of the size, r²SCAN's lowest structures were relaxed again in the large cell. There is no spin–orbit coupling, dispersion term or vibrational energy. Each run's spin is collinear and fixed. Open shells with no net spin were tried only on dangling bonds in a covalent crystal, or where some moments had turned over by themselves. Holes on separate anions were mostly tried only with parallel spins, so their net spin is undecided.", "known_error": "Against 60 measured levels of pairs, most of them in Si and none a deep one in an oxide, this method's HSE06 missed by 0.09 eV on average and by at most 0.42, so close levels or spins may be in the wrong order, and 14 of the 60 came out metastable or at or beyond a band's edge. Against 18 measured binding energies HSE06 missed by 0.21 eV on average and by at most 0.74, nearly always binding too strongly. Other functionals' values weren't checked against measurements. Levels in wide-gap oxides and nitrides are probably less sure, since they move with the share of exact exchange. The large cell moved about 95% of r²SCAN's levels and bindings by 0.09 eV or less, though it tends to move a layered host's further. Searching 61 defects again, with three times the random moves, found a lower state in HSE06 for 5 of them, by 0.2 to 0.5 eV, and at 7 of 183 stable charges.", "definitions": "Each charge has the lowest sites, shape and spin that were found for it, so a level may join states on unlike sites. Levels are thermodynamic. Stable charges, structures and unlabelled values are HSE06's. A level at or just beyond an edge is of a localised state, and may lie inside the real gap, above all where HSE06's is too narrow. Another functional's values are for the same charges, from its own valence band, and may lie outside its own gap. They're left out where no such state was obtained in it, or its lowest isn't counted. A state isn't counted if a carrier has over 30% of its weight spread on the far half of the atoms, so shallow, hydrogen-like levels are missing, and such a donor or acceptor shows as charged across the gap. Nor is one in which the host breaks down at an extreme charge, by joining its anions with more holes than the parts bring or by further atoms leaving their sites, though most that have a milder charge's shape do count, as do most pairs with v_O at +2. Such states weren't searched in full. A state's energy is its cell's less the perfect cell's, with its electrons exchanged at the valence band's top and no reservoir for its atoms. Its nearest atoms are in Å from its middle. An atom's moment is the spin in its share of the cell, which can be a neighbour's dangling bond's. A small v is a vacancy.", "notes_with_values_in_HSE06_unless_they_name_another_method": ["Some of these results are doubtful; see the notes after them."], "band_gap_eV": {"HSE06": 1.51, "r2SCAN": 1.09}, "stable_charges_in_HSE06": [-1], "charge_transition_levels": [], "states": [{"method": "HSE06", "charge": -1, "stable_for_fermi_levels_eV": [0.0, 1.51], "net_spin_μB": 0, "structure": "One Nb lies on a 6-fold site of W, with 6 S at 2.43 Å.", "energy_eV": {"HSE06": 5830.673}, "of_which_Kumagai_Oba_correction_eV": 0.168, "nearest_atoms": ["Nb 0.00 0.00 0.00", "S -1.61 0.93 1.57", "S 0.00 -1.86 -1.57", "S 0.00 -1.86 1.57", "S -1.61 0.93 -1.57", "S 1.61 0.93 -1.57", "S 1.61 0.93 1.57", "W -1.59 2.74 0.00", "W 1.58 -2.74 0.00", "W 3.17 0.00 0.00", "W -1.58 -2.74 0.00", "W -3.17 0.00 0.00", "W 1.59 2.74 0.00"]}], "search": {"charges_tried": [-3, -2, -1, 0, 1], "r2SCAN_relaxations_in_the_small_cell": 251, "r2SCAN_relaxations_in_the_main_cell": 5, "HSE06_relaxations": 2}, "host_crystal": {"lattice": "measured (Schutte et al., Journal of Solid State Chemistry, 1987, doi:10.1016/0022-4596(87)90057-0), with the atoms relaxed in r²SCAN", "primitive_cell_Å": ["3.1530 0.0000 0.0000", "-1.5765 2.7306 0.0000", "0.0000 0.0000 12.3230"], "atoms_Å": ["W 0.0000 1.8204 3.0808", "W 1.5765 0.9102 9.2423", "S 0.0000 1.8204 7.6779", "S 1.5765 0.9102 4.6451", "S 1.5765 0.9102 1.5164", "S 0.0000 1.8204 10.8066"], "static_permittivity_in_r2SCAN_xx_yy_zz": [13.4, 13.4, 5.8], "supercells": {"small": {"atoms": 72, "nearest_image_Å": 10.9}, "main": {"atoms": 120, "nearest_image_Å": 12.6, "matrix": [[0, -4, 0], [1, 0, 1], [-5, -3, 0]], "k_point": [0.23, 0.27, 0.25]}, "large": {"atoms": 240, "nearest_image_Å": 17.6}}}, "notes_on_the_results": {"notes_with_values_in_HSE06_unless_they_name_another_method": ["Nb_W(0) has a state whose carrier is too diffuse for this cell (35% of it is on the far half of the atoms), which isn't counted. As the cell gives it, it would be stable by up to 0.05 eV, so a level near that band may be missing."]}, "run_times": ["search of many r²SCAN relaxations, four at a time, in the small cell, 5 runs (72 atoms): 679 to 1,546 s each on 16 vCPUs (AMD EPYC).", "r²SCAN relaxation, in the main cell, 6 runs: 45 to 100 s each on 8 vCPUs (AMD EPYC).", "HSE06 band edges, in the primitive cell (6 atoms): 13 s on 32 vCPUs (AMD EPYC).", "r²SCAN band edges, in the primitive cell, 2 runs (6 atoms): 6 to 11 s each on 32 vCPUs (AMD EPYC).", "HSE06 relaxation, in the main cell, 3 runs: 6 to 10 s each on one H100.", "r²SCAN relaxation, in the large cell, 3 runs: 4 to 8 s each on one H100."]}